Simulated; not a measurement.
{"material": "GaN with Zr on 6.25% of the cation sites and compensating vacancies on 2.08% of the cation sites, stress-free", "series": ["Wurtzites with 3 Zr on cation sites and 1 cation vacancy, in a cell of 48 formula units, stress-free: the host changes", "GaN with 3 X on cation sites and 1 cation vacancy, in a cell of 48 formula units, stress-free: the element X changes", "GaN with 3n Zr on cation sites and n cation vacancies, in a cell of 48 formula units, stress-free: the number n changes"], "method": "Plane-wave PAW DFT in our DFT code, with static nuclei, in a neutral periodic cell of 48 formula units, Ga44Zr3N48. Structures were searched with the learned potential PET-MAD, which also proposed the steps, and relaxed on r²SCAN+rVV10's forces at the k-point (¼, ¼, ¼). Values in r²SCAN, PBEsol and LDA are each relaxed again in that functional, on its own lattice, and HSE06's are single points on the r²SCAN+rVV10 structures. Energies, gaps and charges are taken on four k-points that include Γ, after a search for lower electronic states, which also tries spin in the main method, and in the others if the gap is narrow. A gap is between the last filled and the first empty level there, a defect's included. The smooth cutoff is centred at 570 eV, or 510 eV in HSE06. The cell's size and c/a are free, and it keeps its hexagonal shape. The cations are in one fixed quasi-random arrangement. Coordinations are Hoppe's effective ones, with their weighted bond lengths. The dopants' and vacancies' sites aren't searched again in the reversed state, so it can differ in energy. Uniform reversal is a climbing elastic band on which the columns of atoms along c are held in step. The atoms are otherwise free. A barrier is its top over the starting state. That top wasn't tested for a second unstable direction, so a lower way may lie beside it. The polarisation is half the charge that a reversal moves along c, by Berry phases. Those phases, and the images' and the reversed state's energies, are at (¼, ¼, ¼). The steepest slope is the field along c at which the band's own path would run downhill throughout. Nothing is relaxed in a field, so it only estimates the intrinsic coercive field. Real films switch by nuclei and moving walls, at lower fields. The free path holds no atoms, and its barrier depends on the cell's size. It was searched with PET-MAD, on which its way between the saddles rests. The other methods have only the saddle that is highest in the main one.", "known_errors": ["The checks against measurements give mean differences, for r²SCAN+rVV10 unless another method is named. Our marks were set beforehand. A value's is in brackets, and changes between compositions or stresses have to be within 50% of their size, with 80% going the right way.", "The polarisation, against the remanent one of AlScN, AlBN, AlYN, AlGdN, GaScN and ZnMgO films: 7% off on 15 values (mark 10%); the changes are 37% off; 6 of 6 go the right way. This met our marks.", "The steepest slope of a uniform reversal's energy against its polarisation, in stress-free cells, against alloy films' coercive fields: 4.0 times as large on 9 values (mark 50%). This missed our marks. In clamped AlScN it's 6 times. Films switch by nuclei and moving walls.", "That slope's relative changes, against those of coercive fields: the changes are 39% off; 12 of 14 go the right way. This met our marks.", "Barriers have no measured values. Other dopants weren't checked, nor the effects of vacancies.", "VASP's r²SCAN+rVV10 differs by 1% on 6 barriers (of 228 meV per formula unit on average).", "In undoped crystals, on 24 barriers (of 409 meV per formula unit on average), the differences from the RPA are 3% for r²SCAN+rVV10, 4% for r²SCAN, 8% for PBEsol, 4% for LDA and 2% for HSE06.", "The free path is searched twice, the second time harder, and the lower sound one is kept. ", "Our DFT code warns that the Berry phases' mesh is coarse, but 2×2×4 k-points changed 7 polarisations by 0.2% at most.", "Another quasi-random arrangement of the dopants changed 12 uniform barriers by 4% on average, and 19 meV per formula unit at most."], "starting_state": {"r²SCAN+rVV10": {"a_A": 3.207, "c_A": 5.192, "c_over_a": 1.619, "mean_u": 0.3811, "least_and_most_buckling_of_a_column_A": [0.11, 0.67], "volume_per_cation_site_A3": 23.13, "by_element": {"Ga": {"coordination": 4.0, "bond_A": 1.946, "bader_charge_e": 1.66}, "Zr": {"coordination": 4.1, "bond_A": 2.074, "bader_charge_e": 2.32}, "N": {"coordination": 3.9, "bond_A": 1.952, "bader_charge_e": -1.67}}}, "gap_eV": {"r²SCAN+rVV10": 1.37, "HSE06": 2.26}}, "uniform_reversal": {"by the layered hexagonal structure": {"motion": "Each buckled layer flattens, and buckles the other way.", "barrier_meV_per_formula_unit": {"r²SCAN+rVV10": 380.7, "r²SCAN": 386.4, "PBEsol": 360.2, "LDA": 374.1, "HSE06": 380.7}, "polarisation_uC_per_cm2": {"r²SCAN+rVV10": 127.9, "r²SCAN": 127.3, "PBEsol": 127.6, "LDA": 130.2}, "steepest_slope_as_a_field_there_and_back_MV_per_cm": {"r²SCAN+rVV10": [31.6, 31.7], "r²SCAN": [31.4, 31.2], "PBEsol": [30.1, 30.1], "LDA": [31.6, 31.6]}, "reversed_state's_energy_meV_per_formula_unit": {"r²SCAN+rVV10": 2.0, "r²SCAN": 2.1, "PBEsol": 2.0, "LDA": 2.2}, "r²SCAN+rVV10": {"anions'_mean_travel_against_the_cations_A": 1.244, "effective_charge_of_an_anion_over_that_travel_e": -2.97, "images": {"charge_switched_uC_per_cm2": [0.0, 5.9, 16.0, 33.4, 59.0, 91.7, 128.1, 163.6, 195.5, 221.3, 239.1, 249.6, 255.8], "energy_meV_per_formula_unit": [0.0, 16.7, 62.8, 137.7, 238.8, 338.9, 380.8, 340.9, 245.4, 144.1, 67.6, 19.6, 2.0], "largest_force_left_eV_per_A": 0.06}}, "top": {"r²SCAN+rVV10": {"a_A": 3.323, "c_A": 4.742, "c_over_a": 1.427, "mean_u": 0.5, "least_and_most_buckling_of_a_column_A": [-0.01, 0.01], "volume_per_cation_site_A3": 22.67, "by_element": {"Ga": {"coordination": 3.5, "bond_A": 1.936, "bader_charge_e": 1.7}, "Zr": {"coordination": 4.4, "bond_A": 2.085, "bader_charge_e": 2.34}, "N": {"coordination": 3.5, "bond_A": 1.945, "bader_charge_e": -1.7}}}, "gap_eV": {"r²SCAN+rVV10": 1.82, "HSE06": 2.63}}}}, "lowest_free_path_found": {"search": "PET-MAD relaxed 10 paths, towards 1 reversed state. The one that was kept, by its r²SCAN+rVV10 top, began as the route by the layered hexagonal structure, taken by single columns. It has 21 high summits in PET-MAD, of which r²SCAN+rVV10 refined 1.", "barrier_meV_per_formula_unit": {"r²SCAN+rVV10": 103.0, "r²SCAN": 97.9, "PBEsol": 96.5, "LDA": 103.3, "HSE06": 94.7}, "r²SCAN+rVV10": {"barrier_eV_per_cell": 4.94, "barrier_over_the_lowest_uniform_one": 0.27, "columns_at_the_top": {"under a fifth of the way": 14, "on their way": 2, "over four fifths of the way": 8}}, "top": {"r²SCAN+rVV10": {"a_A": 3.219, "c_A": 5.259, "c_over_a": 1.633, "mean_u": 0.4705, "least_and_most_buckling_of_a_column_A": [-0.7, 0.71], "volume_per_cation_site_A3": 23.6, "by_element": {"Ga": {"coordination": 3.9, "bond_A": 1.943, "bader_charge_e": 1.67}, "Zr": {"coordination": 4.2, "bond_A": 2.073, "bader_charge_e": 2.33}, "N": {"coordination": 3.8, "bond_A": 1.949, "bader_charge_e": -1.67}}}, "gap_eV": {"r²SCAN+rVV10": 1.35, "HSE06": 2.23}}}, "changes": {"from": "GaN, stress-free", "the barrier to uniform reversal by the layered hexagonal structure, in meV per formula unit": {"r²SCAN+rVV10": -109.5, "r²SCAN": -109.0, "PBEsol": -107.9, "LDA": -112.9, "HSE06": -109.0, "methods_agree_on_the_sign": "yes"}, "the barrier on the lowest free path found, in meV per formula unit": {"r²SCAN+rVV10": -23.2, "r²SCAN": -22.1, "PBEsol": -22.0, "LDA": -23.3, "HSE06": -21.7, "methods_agree_on_the_sign": "yes"}, "the polarisation that reverses by the layered hexagonal structure, in μC/cm²": {"r²SCAN+rVV10": -6.3, "r²SCAN": -6.2, "PBEsol": -6.1, "LDA": -6.4, "methods_agree_on_the_sign": "yes"}}, "r²SCAN+rVV10_structure_at_the_top_by_the_layered_hexagonal_structure": {"cell_A": [[9.968, 0.0, 0.0], [0.0, 11.51, 0.0], [0.0, 0.0, 9.484]], "fractional_positions": {"Ga": "0.9978 0.0009 0.9709; 0.1652 0.2523 0.9738; 0.0013 0.1666 0.2198; 0.1655 0.4192 0.2189; 0.9960 0.9989 0.4681; 0.1657 0.2552 0.4654; 0.0037 0.1678 0.7192; 0.1633 0.4197 0.7206; 0.9988 0.5011 0.9737; 0.1649 0.7471 0.9708; 0.9973 0.6688 0.2179; 0.1637 0.9143 0.2111; 0.9977 0.5009 0.4659; 0.1612 0.7451 0.4687; 0.0005 0.6655 0.7216; 0.1622 0.9158 0.7285; 0.3335 0.9985 0.9704; 0.5025 0.2495 0.9785; 0.3314 0.1682 0.2115; 0.5028 0.4165 0.2192; 0.5030 0.2527 0.4598; 0.3295 0.1659 0.7281; 0.3324 0.5032 0.9792; 0.5054 0.7438 0.9312; 0.3340 0.6719 0.2211; 0.5005 0.9155 0.2087; 0.3324 0.5037 0.4604; 0.5092 0.7433 0.5110; 0.3232 0.6720 0.7191; 0.4994 0.9202 0.7297; 0.6689 0.9996 0.9694; 0.8341 0.2505 0.9710; 0.6691 0.1648 0.2194; 0.8320 0.4138 0.2196; 0.6703 0.9976 0.4692; 0.8343 0.2493 0.4681; 0.6701 0.1625 0.7194; 0.8419 0.4107 0.7200; 0.6721 0.5057 0.9382; 0.8263 0.7472 0.9309; 0.8357 0.9157 0.2177; 0.6731 0.5053 0.5014; 0.8268 0.7473 0.5087; 0.8376 0.9208 0.7213", "Zr": "0.3341 0.9981 0.4685; 0.4956 0.4137 0.7201; 0.6667 0.6673 0.2197", "N": "0.0008 0.0014 0.2173; 0.1668 0.2515 0.2177; 0.0027 0.1663 0.4683; 0.1657 0.4199 0.4623; 0.0033 0.0043 0.7218; 0.1684 0.2539 0.7216; 0.0006 0.1676 0.9708; 0.1673 0.4182 0.9772; 0.9974 0.5009 0.2180; 0.1650 0.7488 0.2173; 0.9952 0.6650 0.4721; 0.1571 0.9106 0.4664; 0.0007 0.4994 0.7217; 0.1613 0.7532 0.7223; 0.9966 0.6668 0.9675; 0.1668 0.9168 0.9729; 0.3326 0.0008 0.2244; 0.4995 0.2495 0.2174; 0.3339 0.1766 0.4670; 0.5012 0.4191 0.4779; 0.3280 0.0013 0.7138; 0.5000 0.2365 0.7212; 0.3332 0.1659 0.9724; 0.4996 0.4173 0.9614; 0.3365 0.5014 0.2210; 0.4922 0.7562 0.2198; 0.3339 0.6693 0.4694; 0.5094 0.9102 0.4740; 0.3212 0.5081 0.7188; 0.4857 0.7563 0.7212; 0.3342 0.6678 0.9708; 0.4998 0.9162 0.9638; 0.6667 0.9986 0.2168; 0.8353 0.2478 0.2218; 0.6663 0.1656 0.4651; 0.8340 0.4152 0.4713; 0.6682 0.9991 0.7220; 0.8358 0.2449 0.7174; 0.6679 0.1669 0.9738; 0.8337 0.4159 0.9683; 0.6671 0.4894 0.2194; 0.8408 0.7553 0.2199; 0.6680 0.6647 0.4580; 0.8333 0.9153 0.4717; 0.6769 0.4891 0.7205; 0.8435 0.7573 0.7199; 0.6664 0.6660 0.9824; 0.8335 0.9155 0.9674"}}, "run_times": ["one route's r²SCAN+rVV10 relaxations and elastic bands in our DFT code, with starts and steps from PET-MAD (95 atoms): 665 s on 8 vCPUs (AMD EPYC).", "a search for paths with PET-MAD, and its r²SCAN+rVV10 saddles in our DFT code, 2 runs (95 atoms): 2,234 to 4,624 s each on 16 vCPUs (AMD EPYC).", "r²SCAN+rVV10 single points in our DFT code, with a search for lower electronic states and Bader charges (95 atoms): 594 s on 16 vCPUs (AMD EPYC).", "the phases, bands and saddle relaxed again in r²SCAN, in our DFT code, with steps from PET-MAD (95 atoms): 526 s on 8 vCPUs (AMD EPYC).", "r²SCAN single points in our DFT code, with a search for lower electronic states (95 atoms): 250 s on 16 vCPUs (AMD EPYC).", "the phases, bands and saddle relaxed again in PBEsol, in our DFT code, with steps from PET-MAD (95 atoms): 491 s on 8 vCPUs (AMD EPYC).", "PBEsol single points in our DFT code, with a search for lower electronic states (95 atoms): 83 s on 16 vCPUs (AMD EPYC).", "the phases, bands and saddle relaxed again in LDA, in our DFT code, with steps from PET-MAD (95 atoms): 462 s on 8 vCPUs (AMD EPYC).", "LDA single points in our DFT code, with a search for lower electronic states (95 atoms): 128 s on 16 vCPUs (AMD EPYC).", "HSE06 single points in our DFT code, with a search for lower electronic states (95 atoms): 64 s on one H200.", "r²SCAN+rVV10 single points in our DFT code, with a search for lower electronic states and Berry phases (95 atoms): 383 s on 16 vCPUs (AMD EPYC).", "r²SCAN single points in our DFT code, with a search for lower electronic states and Berry phases (95 atoms): 371 s on 16 vCPUs (AMD EPYC).", "PBEsol single points in our DFT code, with a search for lower electronic states and Berry phases (95 atoms): 98 s on 16 vCPUs (AMD EPYC).", "LDA single points in our DFT code, with a search for lower electronic states and Berry phases (95 atoms): 129 s on 16 vCPUs (AMD EPYC)."]}